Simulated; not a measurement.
{"formula": "PN2H", "space_group": "P2_12_12_1", "property": "surface energy and band edges", "of": {"face": "(1 0 0)", "termination": "H (out of NH), with N at 0.66 Å, N (out of NH) at 0.96 Å and P at 1.57 Å beneath it as cut"}, "method": {"name": "r²SCAN on a slab, with HSE06 for the band edges that are marked so", "program": "dft", "known_error": "In our tests on ten faces, ionisation energies were on average 0.4 eV off in HSE06 and 0.8 in r²SCAN, and up to 1.1 and 1.7 too low (MgO), and seven faces' affinities 0.3 and 0.4 eV off on average, and up to 0.9 and 1.2; the surface energy is untested."}, "notes": ["The band edges are the crystal's own, and leave out the face's states in the gap.", "The cut isn't flat, but goes round some atoms.", "The slab is bare and stoichiometric. A learned potential (PET-OMat) chose its cut and starting positions, from which r²SCAN relaxed it, with its middle held. A reconstruction may have been missed.", "The remaining notes are on the crystal's structure and ground state.", "The gap in r²SCAN is typically 20 to 30% too narrow, by our tests."], "caution": "Some of these results are doubtful; see the notes after them.", "values": {"surface_energy_J_per_m2": 1.18, "ionisation_energy_eV": 4.88, "electron_affinity_eV": -0.52, "ionisation_energy_hse06_eV": 5.46, "electron_affinity_hse06_eV": -0.81, "gap_at_face_eV": 2.84, "empty_surface_states_below_conduction_bottom_eV": 2.56, "tensile_surface_stress_averaged_over_directions_N_per_m": -0.2, "outer_atoms_move_out_from_slab_middle_A": {"H": 0.02}}, "structure": {"cell": {"a": 4.682, "b": 4.697, "c": 7.045}, "sites": [["P", "4a", 0.0191, 0.2395, 0.3849], ["N", "4a", 0.1473, 0.4827, 0.2359], ["N", "4a", 0.2134, 0.8986, 0.9894], ["H", "4a", 0.1467, 0.5492, 0.6944]], "relaxed_in": "r²SCAN", "starting_structure": "a calculated one from the Materials Project", "slab": {"atoms": 80, "thickness_A": 23.4, "surface_cell": {"a": 4.7, "b": 7.05, "gamma": 90.0}}}, "ground_state": {"method": "r²SCAN", "program": "dft", "energy_above_hull_meV_per_atom": 0, "magnetic_order": "none"}, "notes_on_the_results": {"notes": ["Relaxing forms new N–H bonds of 1.01 Å.", "It moves H atoms by up to 2.5 Å, so the values are of a face that has rearranged, and may no longer end as it was cut.", "The cut breaks 6.0 P–N (1.59 Å) bonds per nm², besides 6.0 H···N (2.24 Å) hydrogen bonds, for the two new faces together."]}, "run_times": {"this_property": ["The learned potential PET-OMat, first guess at the structure, which DFT may not use (16 atoms): 10 s on 4 vCPUs (AMD EPYC).", "The learned potential PET-OMat, screening and relaxations of candidate slabs, 3 runs (at most 128 atoms): from 3.5 min (1 face) to 20 min (12 faces) on 16 vCPUs (AMD EPYC), summing to 29 min.", "r²SCAN relaxation in a fixed cell, 10 runs (cell with vacuum): from 14 s (32 atoms, 16 k-points, 8 steps) to 37 s (80 atoms, 12 k-points, 9 steps) on 16 vCPUs (AMD EPYC), summing to 3.9 min.", "r²SCAN single point, 9 runs (cell with vacuum): from 9 s (32 atoms, 25 k-points) to 19 s (80 atoms, 15 k-points) on 16 vCPUs (AMD EPYC), summing to 2.0 min.", "r²SCAN single point, 9 runs: from 9 s (16 atoms, 90 k-points) to 22 s (48 atoms, 6 k-points, cell with vacuum) on 4 vCPUs (AMD EPYC), summing to 2.2 min.", "r²SCAN single point with band energies, 5 runs (cell with vacuum): from 27 s (48 atoms, 25 k-points, bands at 28 k-points) to 45 s (80 atoms, 15 k-points, bands at 22 k-points) on 16 vCPUs (AMD EPYC), summing to 3.0 min.", "r²SCAN single point with band energies, 2 runs (16 atoms, bands at 1 k-point): 6 s (32 k-points) and 6 s (75 k-points) on 4 vCPUs (AMD EPYC).", "HSE06 single point with band energies (16 atoms, 32 k-points, bands at 1 k-point): 6 s on 16 vCPUs (AMD EPYC).", "HSE06 single point, 5 runs (cell with vacuum): from 17 s (32 atoms, 9 k-points) to 33 s (48 atoms, 6 k-points) on 16 vCPUs (AMD EPYC), summing to 2.2 min.", "Together these used 11 vCPU-hours.", "These runs were for 5 cuts of its faces together."]}}